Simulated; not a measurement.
{"formula": "BaGeSiS4", "space_group": "P2_1/m", "property": "point defect", "of": {"defect": "N on S's site", "site": ["S", "4f", 0.2857, 0.5049, 0.5933]}, "method": {"name": "DD-RSH-CAM supercell at one k-point, with the atoms held where r²SCAN+rVV10 left them after a search in PBEsol, and corrected for its size", "program": "VASP 6.6.1, with our DFT code for the band gap and the permittivities, and pydefect 0.10.1 for the correction", "known_error": "Four deep acceptors' levels were 0.4 to 1.2 eV deeper than measured."}, "notes": ["VASP then ran DD-RSH-CAM on four of the defect's structures and on the perfect cell, with the atoms held. Those are the states that were stable in r²SCAN or might become so, and the hybrid hasn't tested any other charge. The valence-band top is the perfect cell's highest level, moved by r²SCAN's step from its k-point to the true top, and the gap of 4.0 eV is DD-RSH-CAM's by our DFT code. DD-RSH-CAM's share of exact exchange falls from 100% at short range to 20% at long range, which is the inverse of the crystal's electronic permittivity, and is half way between at 0.4 Å.", "Only the nearest neighbours are listed, so longer bonds may be left out.", "The remaining notes are on the crystal's structure and ground state.", "The gap in r²SCAN+rVV10 is typically 20 to 30% too narrow, by our tests."], "caution": "Some of these results are doubtful; see the notes after them.", "values": {"host_band_gap_eV": 4.0, "stable_charges": [1, -1], "transition_levels": [{"charges": "+1/-1", "above_valence_band_eV": 1.62, "below_conduction_band_eV": 2.38}]}, "structure": {"cell": {"a": 7.4, "b": 6.544, "c": 7.726, "beta": 108.05}, "sites": [["Ba", "2e", 0.0119, 0.25, 0.2468], ["Ge", "2e", 0.4877, 0.25, 0.2361], ["Si", "2e", 0.3089, 0.25, 0.7722], ["S", "2e", 0.0718, 0.25, 0.8645], ["S", "2e", 0.585, 0.25, 0.9694], ["S", "4f", 0.2857, 0.5049, 0.5933]], "relaxed_in": "r²SCAN+rVV10", "starting_structure": "a calculated one from the Alexandria database"}, "ground_state": {"method": "r²SCAN+rVV10", "program": "our DFT code", "energy_above_hull_meV_per_atom": 30, "magnetic_order": "none"}, "notes_on_the_results": {"notes": ["Charges from +1 to −1 were calculated, in a supercell of 56 atoms whose images lie 11.0 Å apart. There, at one k-point, VASP relaxed ten defect structures with PBEsol, and then, with r²SCAN+rVV10, the best at each charge that the defect held. A relaxation stops, often at its first step in the second functional, once it is predicted to gain under 4 meV more in the first or 8 meV in the second, and that gain is counted. One that runs out of steps may have up to 50 meV left. The size correction (after Kumagai and Oba) uses a static permittivity of 7.6 to 13.4 by axis. Of three sites it is on the one that is lowest at a charge of −1, by 0.24 and 1.19 eV in PBEsol. Its other charges were started only there, and on another site its levels may differ.", "As the Fermi level rises through the gap, the defect's charge goes from +1 to −1. (+1/−1) lies 1.62 eV above the valence-band top and 2.38 eV below the conduction-band bottom. It takes more than one electron at once (negative U), and there the charge 0 lies 0.21 eV higher.", "Counting from the valence-band top, the study from r²SCAN+rVV10's energies, in HSE06's gap of 3.4 eV, has (+1/0) unsettled at 0.88 eV; (0/−1) at 1.16 eV. That puts (0/−1) 2.24 eV below HSE06's conduction-band bottom.", "At a charge of −1, it has 1 Si at 1.69 Å and 1 Ge at 1.87 Å, where S had 1 Si at 2.14 Å and 1 Ge at 2.40 Å, and lies 0.4 Å off the site. At a charge of +1, it has 1 Si at 1.71 Å and 1 Ge at 1.79 Å, where S had 1 Si at 2.14 Å and 1 Ge at 2.40 Å, and lies 0.6 Å off the site, and one S atom has moved 1.6 Å towards the defect's site.", "The study in r²SCAN traps a hole 1.16 eV from the valence-band top, at a charge of 0. Methods can differ by half an eV or more on such a carrier, even on one structure.", "At a charge of +1 at least one starting structure didn't settle, or rearranged the whole cell, and is left out."]}, "run_times": {"this_property": ["Our DFT code, r²SCAN DFPT permittivity and Born charges with their ground state (14 atoms, 40 k-points, 144-point k-mesh for the field's response in a reduced basis): 2.2 min on 16 vCPUs (AMD EPYC).", "Our DFT code, RPA@r²SCAN dielectric matrix at one q-point with its ground state (14 atoms, 2 k-points, 1,484 empty bands, 150 eV screening cutoff): 24 s on 16 vCPUs (AMD EPYC).", "Our DFT code, DD-RSH-CAM single point (14 atoms, 24 k-points): 91 s on 16 vCPUs (Intel Xeon).", "Our DFT code, DD-RSH-CAM's screened stand-in single point with band energies (14 atoms, 24 k-points, bands at 4 k-points): 2.0 min on 16 vCPUs (AMD EPYC).", "Our DFT code, r²SCAN single point (14 atoms, 24 k-points): 8 s on 4 vCPUs (Intel Xeon).", "Our DFT code, r²SCAN single point (14 atoms, 120 k-points): 7 s on 16 vCPUs (Intel Xeon).", "Our DFT code, r²SCAN single point with band energies, 2 runs (14 atoms, 24 k-points): 7 s (bands at 40 k-points) and 20 s (bands at 85 k-points) on 16 vCPUs (Intel Xeon).", "Our DFT code, r²SCAN single point with band energies, 3 runs (14 atoms): from 15 s (24 k-points, bands at 20 k-points) to 22 s (24 k-points, bands at 36 k-points) on 4 vCPUs (Intel Xeon), summing to 54 s.", "Our DFT code, HSE06 single point with band energies (14 atoms, 24 k-points, bands at 4 k-points): 6.1 min on 16 vCPUs (Intel Xeon).", "Our DFT code, r²SCAN DFPT Γ-point phonons, permittivity and Born charges with their ground state (14 atoms, 40 k-points, 144-point k-mesh for the field's response in a reduced basis): 6.1 min on 16 vCPUs (Intel Xeon).", "pydefect, finite-size charge corrections, 16 runs: 2 to 3 s each on 4 vCPUs (Intel Xeon), summing to 36 s.", "Its runs, timed or not, include those on the perfect crystal, and the semilocal search for the defect's structures."]}}